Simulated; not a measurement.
{"formula": "Rb2Li2GeO4", "space_group": "P-1", "property": "electric field gradients and quadrupole couplings", "method": {"name": "r²SCAN", "program": "dft", "known_error": "In our tests on 74 crystals, 83 quadrupole couplings of various elements lay typically 10% from the measured ones, and within 25% four times in five, though small ones can be far off."}, "notes": ["The gradients are for atoms at rest. Vzz is the tensor's principal value of largest size. A coupling is the size of eQVzz/h, for the isotope's tabulated quadrupole moment Q (Stone, IAEA, INDC(NDS)-0833, 2021). A site's number counts its element's sites in the structure's order.", "The remaining notes are on the crystal's structure and ground state.", "The gap in r²SCAN is typically 20 to 30% too narrow, by our tests."], "caution": "Some of these results are doubtful; see the notes after them.", "structure": {"cell": {"a": 5.596, "b": 5.727, "c": 8.802, "alpha": 83.55, "beta": 74.19, "gamma": 85.35}, "sites": [["Rb", "2i", 0.0275, 0.1505, 0.2695], ["Rb", "2i", 0.2867, 0.7236, 0.0217], ["Li", "2i", 0.195, 0.5898, 0.4203], ["Li", "2i", 0.4273, 0.1836, 0.4392], ["Ge", "2i", 0.3556, 0.3148, 0.7235], ["O", "2i", 0.1327, 0.3595, 0.6103], ["O", "2i", 0.2285, 0.2015, 0.9179], ["O", "2i", 0.401, 0.8673, 0.3916], ["O", "2i", 0.4874, 0.4284, 0.2779]], "relaxed_in": "r²SCAN", "starting_structure": "a calculated one from the Materials Project"}, "values": {"sites": {"Rb1": {"Vzz_1e21_V_per_m2": -1.96, "asymmetry": 0.81, "isotope": "87Rb", "quadrupole_coupling_size_MHz": 6.32, "highest_NQR_line_MHz": 3.49}, "Rb2": {"Vzz_1e21_V_per_m2": -3.96, "asymmetry": 0.71, "isotope": "87Rb", "quadrupole_coupling_size_MHz": 12.8, "highest_NQR_line_MHz": 6.9}, "Li1": {"Vzz_1e21_V_per_m2": 0.138, "asymmetry": 0.36, "Vzz_axis": "at 84° to its shortest bond (to O)", "isotope": "7Li", "quadrupole_coupling_size_MHz": 0.133, "highest_NQR_line_MHz": 0.068}, "Li2": {"Vzz_1e21_V_per_m2": 0.24, "asymmetry": 0.82, "Vzz_axis": "at 81° to its shortest bond (to O)", "isotope": "7Li", "quadrupole_coupling_size_MHz": 0.235, "highest_NQR_line_MHz": 0.13}, "Ge": {"Vzz_1e21_V_per_m2": -5.18, "asymmetry": 0.93, "isotope": "73Ge", "quadrupole_coupling_size_MHz": 24.5, "highest_NQR_line_MHz": 3.79}, "O1": {"Vzz_1e21_V_per_m2": 8.12, "asymmetry": 0.19, "isotope": "17O", "quadrupole_coupling_size_MHz": 5.02, "highest_NQR_line_MHz": 1.5}, "O2": {"Vzz_1e21_V_per_m2": 9.27, "asymmetry": 0.15, "isotope": "17O", "quadrupole_coupling_size_MHz": 5.74, "highest_NQR_line_MHz": 1.71}, "O3": {"Vzz_1e21_V_per_m2": 8.2, "asymmetry": 0.04, "isotope": "17O", "quadrupole_coupling_size_MHz": 5.08, "highest_NQR_line_MHz": 1.52}, "O4": {"Vzz_1e21_V_per_m2": 8.51, "asymmetry": 0.29, "isotope": "17O", "quadrupole_coupling_size_MHz": 5.27, "highest_NQR_line_MHz": 1.56}}}, "ground_state": {"method": "r²SCAN", "program": "dft", "energy_above_hull_meV_per_atom": 0, "magnetic_order": "none"}, "notes_on_the_results": {"notes": ["Where the asymmetry is near 1, Vzz's sign and axis say little."]}, "run_times": {"this_property": ["r²SCAN single point with electric field gradients (18 atoms, 168 k-points): 10 s on 16 vCPUs (AMD EPYC)."]}}